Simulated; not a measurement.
{"formula": "ScTiAu4", "space_group": "P4/mmm", "property": "altermagnetism and spin splitting", "method": {"name": "r²SCAN", "program": "dft", "known_error": "Its classing of a given order agreed with a second analysis for all 137 antiferromagnets in our tests, so it is as sure as the calculated order and structure."}, "notes": ["The values leave out spin–orbit coupling.", "The remaining notes are on the crystal's structure and ground state.", "r²SCAN can give a metal moments that are too large, or that the real one lacks, and can choose the wrong order."], "caution": "The crystal's structure or ground state is in some doubt; see the notes after the results.", "structure": {"cell": {"a": 3.484, "c": 8.674}, "sites": [["Sc", "1a", 0, 0, 0], ["Ti", "1d", 0.5, 0.5, 0.5], ["Au", "2g", 0, 0, 0.3393], ["Au", "2h", 0.5, 0.5, 0.1678]], "relaxed_in": "r²SCAN", "starting_structure": "a calculated one from the Alexandria database"}, "values": {"is_altermagnet": false, "largest_spin_moment_within_a_sphere_μB": 0.52}, "ground_state": {"method": "r²SCAN", "program": "dft", "energy_above_hull_meV_per_atom": 6, "magnetic_order": "antiferromagnetic", "kind_of_order_is_decided_in_this_method": false}, "notes_on_the_results": {"notes": ["In the calculated order, spins are parallel out to 7.79 Å, and opposed in all of the Ti–Ti pairs at 8.67 Å and in all at 9.35 Å. The real crystal's pattern can be another.", "It isn't an altermagnet, since a translation takes one spin's atoms to the other's, which makes the two spins' bands the same at every k-point. None of the orders that were searched is one.", "The remaining notes are on the crystal's structure and ground state.", "The magnetic order is undecided, since the lowest states are too close to rank with confidence."]}}